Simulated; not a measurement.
{"formula": "Sr12MgZn5", "space_group": "Immm", "property": "orbital make-up of the electronic states", "method": {"name": "r²SCAN, with Löwdin's projections of the states", "program": "our DFT code", "known_error": "In our tests on 61 crystals, our DFT code and VASP agreed within 0.05 eV on a centre and 1 point on a share nine times in ten, but another choice of orbitals often changes a share by 10 to 60% of itself, and typically moves a centre by 0.1 eV, or by 0.3 for an early metal's d and 0.7 for a metal's p."}, "notes": ["Our DFT code projects the states on free atoms' orbitals, made orthogonal by Löwdin's method, and our own script averages over energy, so counts and shares are approximate.", "A shell's centre is the mean energy of the middle 80% of its filled states, over all its element's atoms, and its marks are the means around their 10% and 90% points. Its count includes its share of the bonds, so a formally empty shell has one too.", "In our tests against measurement (in arXiv:1505.05245 and arXiv:2007.11150), r²SCAN put the d states of Zn and Cd 1.6 to 3.2 eV too high.", "Energies are from the Fermi level, and states are counted down to −17 eV. A shell may have gaps between its marks, so its centre is a mean and needn't be a level. Weight in a distant band can pull a mark far out, and the centre too.", "Densities of states are of both spins, and are converged to about 5%, except beside narrow peaks and in dips. Those at the Fermi level are averaged over about 0.1 eV, so beside a steep edge they take in its tail.", "The rest of the states lies in shells that aren't named, such as most elements' outer s, or in no orbital, as between the atoms. Most metals' empty p shells aren't projected on, so their neighbours' counts and shares take in part of that weight.", "The empty d shell of Sr is projected on for the shares, and not for the counts.", "The d shell of Sr is wide enough to take in part of the neighbours' states, so its weight at the Fermi level can be too high.", "The remaining notes are on the crystal's structure and ground state.", "r²SCAN can give a metal moments that are too large, or that the real one lacks, and can choose the wrong order."], "caution": "The crystal's structure or ground state is in some doubt; see the notes after the results.", "structure": {"cell": {"a": 10.722, "b": 11.305, "c": 11.8}, "sites": [["Sr", "8l", 0, 0.1849, 0.2653], ["Sr", "8m", 0.315, 0, 0.1679], ["Sr", "8n", 0.2227, 0.3235, 0], ["Mg", "2a", 0, 0, 0], ["Zn", "2c", 0.5, 0.5, 0], ["Zn", "4h", 0, 0.3399, 0.5], ["Zn", "4j", 0.5, 0, 0.3915]], "relaxed_in": "r²SCAN", "starting_structure": "a calculated one from the Alexandria database"}, "values": {"filled_shells": {"Zn 3d": {"electrons_per_atom": 10.0, "centre_eV": -7.25, "lower_mark_eV": -7.5, "upper_mark_eV": -7.1}}, "states_at_the_fermi_level_per_eV_per_atom": 0.78, "mean_states_per_eV_per_atom_in_ranges_from_the_fermi_level": {"−1.5 to 0 eV": 0.65, "−0.3 to 0 eV": 0.85, "0 to 0.3 eV": 0.96, "0 to 1.5 eV": 0.95}, "shares_at_the_fermi_level_percent": {"Sr 4d": 68, "the rest": 32}, "states_at_the_fermi_level_per_eV_per_atom_of_its_element": {"Sr 4d": 0.8, "Zn 3d": 0.004}}, "ground_state": {"method": "r²SCAN", "program": "our DFT code", "energy_above_hull_meV_per_atom": 25, "magnetic_order": "ferrimagnetic", "kind_of_order_is_decided_in_this_method": false}, "notes_on_the_results": {"notes": ["Within 1.5 eV of the Fermi level the density of states, per eV and atom and averaged over about 0.1 eV, is highest (1.19) at +0.60 eV. Within 1.5 eV of the Fermi level it is lowest (0.34) at the lower end of that range.", "The remaining notes are on the crystal's structure and ground state.", "The magnetic order is undecided, since the lowest states are too close to rank with confidence."]}, "run_times": {"this_property": ["Our DFT code, r²SCAN single point with density of states, 6 runs (18 atoms, 9×9×9 k-mesh for the density of states, spin-polarised): from 7.4 min to 17 min (both of those: 5×5×5 k-mesh) on 16 vCPUs (AMD EPYC), summing to 77 min.", "Our DFT code, r²SCAN single point with density of states, 2 runs (18 atoms, 7×7×7 k-mesh, 9×9×9 k-mesh for the density of states, spin-polarised): 26 to 34 min each on 32 vCPUs.", "Together these used 52 vCPU-hours.", "Of these, the runs added for the analysis of the shells (methods run: r²SCAN) used 24 vCPU-hours.", "Of these, the runs added for the analysis of the Fermi level (methods run: r²SCAN) used 28 vCPU-hours.", "A calculation may also rest on runs that weren't added for it."]}}